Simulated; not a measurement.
{"film": "amorphous In–Ga–Zn oxide (In:Ga:Zn = 4:2:3)", "defect": "one N in place of an O", "series": "N atoms in place of O in amorphous In–Ga–Zn oxide (In:Ga:Zn = 4:2:3), from site to site", "method": "Plane-wave PAW DFT in our DFT code, at the one k-point (¼, ¼, ¼) and at the film's own fixed lattice. r²SCAN found the structures, with the middle of a smooth cutoff at 330 eV in the searches and then at 540 eV. HSE06, DD-PBE0 and HISS are single points at those structures, at 510 eV. DD-PBE0 has 1/ε∞ = 0.267 of exact exchange, by the film's calculated ε∞, and HISS is a double range-separated hybrid. An even number of electrons was relaxed without spin, and then tested for a lower magnetic state in r²SCAN, but not in the hybrids. \"HSE06, relaxed\" is no single point, but has each structure converged again in HSE06. At each charge DFT relaxed starting structures about the site. Where a first round of those gave a form of the wanted sort, with an even number of electrons, a learned potential proposed more. The lowest form of that sort was taken, which needn't be the lowest in the cell. Where hops were searched, it then settled, step by step, into any lower minimum that it reaches with its charge kept, either over less than 0.2 eV or, if that minimum is no hop away, by a way no higher than its lowest hop. The film wasn't annealed about it. At −1 it's the ion N³⁻ at the chosen O's site, or within 2.5 Å of it. At 0 that N has one hole, and at +1 it's bonded to a neighbouring O, wherever the two then lie. A lone N with two holes, or one that is bonded to several O, wasn't searched. A single hole counts as trapped if two atoms have at least 0.45 of its spin in r²SCAN, by Hirshfeld's moments. r²SCAN tends to spread a hole, and to distort the film too little about it. It may find none where a hybrid would, and the hybrids' single points may bind one too weakly. That, or a missed form, would make the correlation energy U too low. A formation energy has the Fermi level at the same method's conduction edge, counts N from ½N₂ and O from ½O₂ at rest, and has Kumagai and Oba's correction for a charge's images. A level (q/q′) is the Fermi level at which those charges' lowest forms tie. Unless they say otherwise, levels are counted from the same method's conduction edge in the perfect cell, with its atoms at rest, so a positive one is in the band. The valence edge is that cell's highest filled level, and a level under it means that the holes would rather be in the band. Two charges' forms may lie at different places, and what is calculated from both then includes the energy of that move. The edges are from a 2×2×2 mesh through Γ. Electrons that spread over more than a quarter of the atoms are the band's, and give no value. Atoms' charges and spins, lengths and harmonic wavenumbers are r²SCAN's, the last with all but the defect's own atoms held. A free energy adds the ideal gases, those atoms' modes and an O₂'s spin states, less the chosen O's three modes for each O of the film that those atoms include or replace, and no other change in the film's vibrations or edges. To see whether the glass itself had relaxed, each of r²SCAN's forms was undone and relaxed, which can miss a gain. A form one hop away wasn't, and may include one. It's the end of a hop that was recorded, and others may end lower. In, Ga and Zn count as bonded to O, F or N within 2.65, 2.35 and 2.5 Å, and to Cl within 0.35 more. Two anions are bonded within 2.1 Å, or 2.3 with Cl. A metal's count of O leaves out an added O₂. Its bond to O is broken or made if it passes that length by 0.15 Å on both sides. Coordinates are in Å from the middle of the defect's anions, or from the O that has most of a lone hole, as are a form's distances to the chosen site and to other forms. The film's change leaves out any atom that is added or taken out, with its bonds.", "film's_making": "The film is modelled by 6 cubic, periodic and stoichiometric cells of 168 atoms, with no surface and no hydrogen of their own. A learned potential cooled each from a melt, at 10 K/ps from 1,900 to 700 K, at no pressure. 2 more of this film's cells were dropped for beginning to crystallise. r²SCAN relaxed the cells to zero pressure, though a cube keeps a shear stress of about 1 GPa, and aged them: it put a vacancy (neutral, and +2) or a proton at each O, or a hydride beside each metal atom, relaxed, undid that and relaxed again, and kept any form that was over 0.04 eV lower with no O–O or metal–metal bond. A wider search can still find lower ones. A sputtered or ALD film isn't made so, and its structure may differ.", "known_errors": "At 30 sites of ten such defects in three compositions, r²SCAN's search was repeated with up to twice the starts and other random shakes. Of their 55 forms, 51 kept their energy within 0.05 eV. The other four differed by 0.3 to 0.5 eV (20 to 35% of r²SCAN's mean gap), two each way, so a search can miss a lower form. In cells four times as large, relaxed again in r²SCAN at the lower cutoff and with no new search, 55 formation energies moved by 0.13 eV, and 39 levels by 0.12 (root mean squares; both about 9% of that gap). Those of charged added O, of two holes and of two trapped electrons moved by up to 0.5. At the same structures, 16 r²SCAN levels differed in VASP by 0.04 eV, and 47 formation energies by 0.08 (root mean squares; 3 and 6% of that gap). From each method's conduction edge, 27 two-electron levels of added O, and of N, F or Cl in an O's place, lay on average 0.60 eV higher in r²SCAN than in the RPA with G₀W₀'s edge, and 0.42 higher in HSE06 (20 and 14% of G₀W₀'s gap). DD-PBE0's and HISS's differed from the RPA's by 2 and 4% of it (root mean squares).", "lab_check": "No energy or level of this defect in an amorphous film was compared with a measurement, so those and their trends with composition are unchecked. In crystals, the enthalpies of making Zn₃N₂, GaN and InN from their metals' oxides and N₂, with O₂ given off, were compared with measured ones, at 298 K and with r²SCAN's harmonic modes. HSE06's were 8% too low (0.39 eV for each N; a root mean square), which misses our bar of 0.2 eV, DD-PBE0's 8%, r²SCAN's 6% and HISS's 3%. HSE06's changes between metals were off by 22% of the measured changes, within our bar of 50%. In crystalline ZnO, the (0/−1) level's depth under the conduction edge was compared with a measured optical threshold. HSE06's was 45% too shallow (0.95 eV), which misses our bar of 0.3 eV, r²SCAN's 72%, DD-PBE0's 30% and HISS's 27%, though a threshold can overstate a level's depth. There HSE06 puts most of the neutral form's hole on N, as is observed. The level's change between oxides is unchecked. HSE06's gap of amorphous InGaZnO₄ is 21% under measured ones, and DD-PBE0's and HISS's are 8 to 9% over.", "cell": {"atoms": "In32 Ga16 Zn24 O96", "side_Å": 13.0, "film's_density_g/cm³": 6.04}, "site": "cell 3, site 123 (InGaZn), an O that was chosen at random, apart from its cell's others, though its defect then led to a lower form of the cell", "that_O_in_the_perfect_film": {"its_metals_(and_how_many_O_each_has)": "Ga at 1.85 Å (4 O), Zn at 1.87 Å (4 O), In at 2.14 Å (5 O)", "Bader_charge_e": -1.31, "electron's_potential_energy_over_the_mean_at_O_eV": -0.07, "atoms_within_3.5_Å_of_it_xyz": "O 0.00 0.00 0.00; Ga 1.43 0.13 1.17; Zn -0.36 1.27 -1.32; In -0.96 -1.71 -0.85; O -1.22 -0.30 -2.43; O 0.30 0.19 2.73; Ga -1.25 -0.76 2.38; O -1.42 -2.12 1.17; O 2.49 -1.29 0.82; O 1.84 1.89 1.41; O 0.80 -2.72 -1.62; O 0.87 1.52 -2.83; Zn 1.62 -2.96 0.24; O -1.34 2.88 -1.41; Zn 0.21 2.34 2.56"}, "cell's_gap_eV": {"r²SCAN": 1.0, "HSE06": 2.12, "DD-PBE0": 2.97, "HISS": 2.98, "HSE06, relaxed": 2.19}, "calculated_static_permittivity_in_the_correction": 13.1, "charges": [{"charge": "+1", "starting_structures": "33", "it_is": "N bonded to an O", "bonds": ["O–N at 1.492 Å"], "its_anions": [{"atom": "O", "its_metals_(and_how_many_O_each_has)": "Ga at 1.86 Å (4 O), Zn at 2.26 Å (5 O)", "Bader_charge_e": -0.88}, {"atom": "N", "its_metals_(and_how_many_O_each_has)": "Zn at 1.92 Å (3 O), Ga at 1.93 Å (3 O), In at 2.29 Å (4 O)", "Bader_charge_e": -0.89}], "from_the_chosen_site_Å": 0.83, "film's_change": {"furthest_move": "O by 1.64 Å", "move_over_0.5_Å": "4 O and 1 Ga", "bonds_broken": "2 In–O, 1 Ga–O and 1 Zn–O", "bonds_made": "1 Ga–O"}, "atoms_within_3.5_Å_xyz": "O -0.33 0.21 0.64; N 0.33 -0.21 -0.64; Ga 2.20 0.07 -0.25; Ga -1.30 -1.12 1.51; Zn -0.19 0.97 -2.06; In -0.71 -2.02 -1.59; O 2.12 1.19 1.18; Zn 0.42 2.03 1.73; O -1.48 -2.49 0.33; O 2.91 -1.58 -0.24; O -0.97 3.05 0.91; O -2.86 -0.15 1.73; O -0.98 -0.62 -3.18", "its_own_atoms'_wavenumbers_cm⁻¹": [844, 636, 565, 502, 298, 200], "highest_filled_Kohn–Sham_level,_where_it's_over_the_valence_edge_and_lies_at_the_defect,_from_the_conduction_edge_eV": {"HSE06, relaxed": -2.01}, "formation_energy_eV": {"r²SCAN": 5.3, "HSE06": 5.43, "DD-PBE0": 5.82, "HISS": 6.0, "HSE06, relaxed": 5.4}, "of_which_the_images'_correction_in_r²SCAN_eV": 0.09, "to_add_for_a_free_energy_eV": {"against": "1 bar of N₂ and 0.2 bar of O₂"}}, {"charge": "0", "starting_structures": "8, of which 1 shared their charge with a band, or had no bond to hold it", "its_anions": [{"atom": "N", "its_metals_(and_how_many_O_each_has)": "Zn at 1.86 Å (3 O), Ga at 1.89 Å (3 O), In at 2.17 Å (4 O)", "Bader_charge_e": -1.17, "spin": 0.76}], "atoms_with_at_least_0.1_of_the_hole's_spin": [{"atom": "N", "its_metals_(and_how_many_O_each_has)": "Zn at 1.86 Å (3 O), Ga at 1.89 Å (3 O), In at 2.17 Å (4 O)", "Bader_charge_e": -1.17, "spin": 0.76, "is_the_defect's_own_atom": true}], "from_the_chosen_site_Å": 0.12, "film's_change": {"furthest_move": "Zn by 0.47 Å", "bonds_broken": "1 Zn–O"}, "atoms_within_3.5_Å_xyz": "N 0.00 0.00 0.00; Zn -0.41 1.31 -1.26; Ga 1.39 0.11 1.29; In -1.08 -1.70 -0.79; O -1.27 -0.29 -2.43; O 0.16 0.17 2.76; O -1.59 -2.12 1.25; O 2.46 -1.31 0.96; Ga -1.41 -0.80 2.48; O 1.81 1.85 1.61; O 0.72 -2.71 -1.53; O 0.81 1.55 -2.77; Zn 1.55 -2.94 0.32", "formation_energy_eV": {"r²SCAN": 4.54, "HSE06": 4.64, "DD-PBE0": 4.64, "HISS": 4.66, "HSE06, relaxed": 4.64}}, {"charge": "−1", "starting_structures": "24", "it_is": "a nitride ion", "its_anions": [{"atom": "N", "its_metals_(and_how_many_O_each_has)": "Ga at 1.89 Å (3 O), Zn at 1.91 Å (3 O), Ga at 2.07 Å (4 O), In at 2.13 Å (4 O)", "Bader_charge_e": -1.59}], "from_the_chosen_site_Å": 0.39, "film's_change": {"furthest_move": "Ga by 0.37 Å"}, "atoms_within_3.5_Å_xyz": "N 0.00 0.00 0.00; Ga 1.67 0.21 0.87; Zn -0.13 1.24 -1.45; Ga -0.92 -0.53 1.77; In -0.70 -1.70 -1.08; O 0.66 0.35 2.55; O -1.49 -2.12 0.90; O -0.95 -0.28 -2.73; O 2.78 -1.19 0.52; O 2.15 1.98 1.07; O -2.51 0.39 2.08; Zn 0.52 2.41 2.26; Zn 1.89 -2.86 -0.05; O 1.08 -2.69 -1.91", "its_own_atoms'_wavenumbers_cm⁻¹": [704, 591, 403], "highest_filled_Kohn–Sham_level,_where_it's_over_the_valence_edge_and_lies_at_the_defect,_from_the_conduction_edge_eV": {"HSE06": -1.76, "DD-PBE0": -2.59, "HISS": -2.52, "HSE06, relaxed": -1.8}, "formation_energy_eV": {"r²SCAN": 4.16, "HSE06": 4.01, "DD-PBE0": 3.68, "HISS": 3.96, "HSE06, relaxed": 3.96}, "of_which_the_images'_correction_in_r²SCAN_eV": 0.12, "to_add_for_a_free_energy_eV": {"against": "1 bar of N₂ and 0.2 bar of O₂", "100 °C": -0.05}}], "between_the_charges'_forms_in_r²SCAN_Å": {"+1 and 0": 0.9, "+1 and −1": 0.6, "0 and −1": 0.5}, "levels_from_the_conduction_edge_eV": {"(+1/−1)": {"r²SCAN": -0.57, "HSE06": -0.71, "DD-PBE0": -1.07, "HISS": -1.02, "HSE06, relaxed": -0.72}, "(+1/0)": {"r²SCAN": -0.76, "HSE06": -0.79, "DD-PBE0": -1.18, "HISS": -1.35, "HSE06, relaxed": -0.76}, "(0/−1)": {"r²SCAN": -0.38, "HSE06": -0.63, "DD-PBE0": -0.96, "HISS": -0.7, "HSE06, relaxed": -0.67}}, "those_levels_over_the_valence_edge_eV": {"(+1/−1)": {"r²SCAN": 0.43, "HSE06": 1.4, "DD-PBE0": 1.9, "HISS": 1.95, "HSE06, relaxed": 1.47}, "(+1/0)": {"r²SCAN": 0.24, "HSE06": 1.32, "DD-PBE0": 1.79, "HISS": 1.63, "HSE06, relaxed": 1.43}, "(0/−1)": {"r²SCAN": 0.62, "HSE06": 1.48, "DD-PBE0": 2.01, "HISS": 2.28, "HSE06, relaxed": 1.52}}, "correlation_energy_U,_the_second_electron's_level_less_the_first's_eV": {"r²SCAN": 0.38, "HSE06": 0.16, "DD-PBE0": 0.22, "HISS": 0.65, "HSE06, relaxed": 0.09}, "stablest_of_these_charges_at_the_conduction_edge,_before_any_hop": {"r²SCAN": "−1", "HSE06": "−1", "DD-PBE0": "−1", "HISS": "−1", "HSE06, relaxed": "−1"}, "those_methods_agree_on_it": true, "repeats": [{"method": "Exact exchange with RPA correlation in our DFT code, on r²SCAN's orbitals, with a screening cutoff of 200 eV and at the same k-point and structures. The program warns of so coarse a mesh, but in one InGaZnO₄ cell a 2×2×2 one moved a level and two barriers of vacancies or H by under 0.01 eV (about 1% of a barrier). The gap and the edge are G₀W₀'s, on r²SCAN, with a 2×2×2 mesh and a screening cutoff of 100 eV, and the images' correction is r²SCAN's.", "cell's_gap_eV": 2.56, "level_(+1/−1)_from_the_conduction_edge_eV": -1.16}], "notes": ["Adding this defect and undoing it lowered the cell by 0.96 eV in r²SCAN, so the search began again from the lower cell, in which the chosen O may have moved, and all values are counted from that."], "note_on_the_runs": "A run of rough relaxations has up to four, with the time of all and the steps of the longest.", "run_times": ["rough r²SCAN relaxations of a search, in our DFT code, 112 runs (168 atoms): 81 to 4,169 s each on 4 vCPUs (AMD EPYC, Intel Xeon).", "relaxations with a learned potential, and not DFT, 8 runs (168 atoms): 3 to 8 s each on one shared H100.", "r²SCAN relaxation and single point, in our DFT code, 10 runs (168 atoms): 202 to 459 s each on 8 vCPUs (AMD EPYC, Intel Xeon).", "single points in HSE06, DD-PBE0, HISS, with the search for lower states, in our DFT code, 4 runs (168 atoms): 42 to 106 s each on one H100.", "HSE06 relaxation and single point, in our DFT code, 4 runs (168 atoms): 24 to 44 s each on one H100.", "r²SCAN force constants by finite differences, in our DFT code, 3 runs (168 atoms): 265 to 566 s each on 8 vCPUs (AMD EPYC, Intel Xeon).", "the molecule N₂ in each method, with its modes, in our DFT code (2 atoms): 489 s on 8 vCPUs (Intel Xeon).", "the molecule O₂ in each method, in our DFT code (2 atoms): 291 s on 8 vCPUs (AMD EPYC).", "single point with r²SCAN, then GW, in our DFT code (168 atoms): 41 s on one H100.", "single point with r²SCAN, then the RPA, in our DFT code, 2 runs (168 atoms): 100 s each on one H100.", "rough r²SCAN relaxations of a search, in our DFT code (168 atoms): 65 s on 8 vCPUs (AMD EPYC).", "single points in r²SCAN, HSE06, DD-PBE0, HISS, with the search for lower states, in our DFT code (168 atoms): 160 s on one H100.", "single points in HSE06, with the search for lower states, in our DFT code (168 atoms): 41 s on one H100."]}